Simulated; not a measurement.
{"series": "Re adatoms on metals' bcc (110) faces", "what_changes": "the substrate's metal", "about": "These values are gathered from the members' own records, and the series may have further members that aren't given here. A pair of members is compared in the methods that have both. The methods disagree on it if two put it in opposite orders, each by more than any stated margin, and it's otherwise too close to tell if one is within that margin. Signs are counted likewise. A percentage is null where the mean size is within the margin. Agreement between methods doesn't show that they're right.", "quantities": [{"quantity": "barrier for hopping, in the easiest direction, in eV", "methods_and_checks": ["Plane-wave PAW in the DFT code. Sites and paths were searched on a learned potential that was corrected to each member's first method, and were converged in every semilocal one, while any hybrid's values are single points. A barrier for hopping is the highest saddle on the lowest route that was found from the adatom's lowest site to a copy of it, less that site's energy. On flat faces, mostly of metals, r²SCAN+rVV10's barriers have a median error of 26% against 87 measurements, which misses our mark of 20%."], "members": [{"member": "V(110)", "note": "Its own record lists a doubt.", "PBEsol": 0.429, "r²SCAN+rVV10": 0.475, "RPBE": 0.428}, {"member": "Fe(110)", "RPBE": 0.316, "r²SCAN+rVV10": 0.314}, {"member": "Nb(110)", "r²SCAN+rVV10": 0.618, "PBEsol": 0.638, "RPBE": 0.59}, {"member": "Mo(110)", "r²SCAN+rVV10": 0.786, "PBEsol": 0.805, "RPBE": 0.752}, {"member": "Ta(110)", "r²SCAN+rVV10": 0.888, "PBEsol": 0.882, "RPBE": 0.858}, {"member": "W(110)", "r²SCAN+rVV10": 1.056, "PBEsol": 1.047, "RPBE": 0.995}], "agreement": {"margin": 0.02, "RPBE against r²SCAN+rVV10": {"on_each_member's_sign": {"agree": 6, "disagree": 0}, "on_each_pair's_order": {"agree": 15, "disagree": 0}, "mean_difference": -0.033, "mean_absolute_difference_as_percent_of_the_mean_size": 4.9, "mean_absolute_difference_in_changes_between_members_as_percent_of_their_mean_size": 7.3}, "PBEsol against r²SCAN+rVV10": {"on_each_member's_sign": {"agree": 5, "disagree": 0}, "on_each_pair's_order": {"agree": 10, "disagree": 0}, "mean_difference": -0.0044, "mean_absolute_difference_as_percent_of_the_mean_size": 2.6, "mean_absolute_difference_in_changes_between_members_as_percent_of_their_mean_size": 11.2}}}, {"quantity": "adsorption energy, in eV", "methods_and_checks": ["Plane-wave PAW in the DFT code. Sites and paths were searched on a learned potential that was corrected to each member's first method, and were converged in every semilocal one, while any hybrid's values are single points. An adsorption energy is from the clean slab and the free atom, and is negative where the atom binds. Against 26 measured adsorption energies of metal atoms, nearly all on metals, r²SCAN+rVV10's median error is 26% (0.53 eV; always guessing the measured median gives 15%), and it binds too strongly in 21. That misses our mark of 10%."], "members": [{"member": "V(110)", "note": "Its own record lists a doubt.", "PBEsol": -7.573, "r²SCAN+rVV10": -6.638, "RPBE": -6.198}, {"member": "Fe(110)", "RPBE": -5.198, "r²SCAN+rVV10": -5.365}, {"member": "Nb(110)", "r²SCAN+rVV10": -6.308, "PBEsol": -6.995, "RPBE": -5.685}, {"member": "Mo(110)", "r²SCAN+rVV10": -6.488, "PBEsol": -7.275, "RPBE": -5.847}, {"member": "Ta(110)", "r²SCAN+rVV10": -7.033, "PBEsol": -7.67, "RPBE": -6.339}, {"member": "W(110)", "r²SCAN+rVV10": -7.051, "PBEsol": -7.737, "RPBE": -6.351}], "agreement": {"margin": 0.02, "all methods": {"on_each_member's_sign": {"agree": 6, "disagree": 0}, "on_each_pair's_order": {"agree": 14, "disagree": 0, "too_close_to_tell": 1}}, "RPBE against r²SCAN+rVV10": {"on_each_member's_sign": {"agree": 6, "disagree": 0}, "on_each_pair's_order": {"agree": 14, "disagree": 0, "too_close_to_tell": 1}, "mean_difference": 0.544, "mean_absolute_difference_as_percent_of_the_mean_size": 8.4, "mean_absolute_difference_in_changes_between_members_as_percent_of_their_mean_size": 32.0}, "PBEsol against r²SCAN+rVV10": {"on_each_member's_sign": {"agree": 5, "disagree": 0}, "on_each_pair's_order": {"agree": 9, "disagree": 0, "too_close_to_tell": 1}, "mean_difference": -0.746, "mean_absolute_difference_as_percent_of_the_mean_size": 11.1, "mean_absolute_difference_in_changes_between_members_as_percent_of_their_mean_size": 34.3}}}]}